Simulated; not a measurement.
{"formula": "TiPd", "space_group": "Pmma", "property": "relaxed structure and ground state", "method": {"name": "MS2", "program": "VASP 6.6.1", "in_general": "The crystal is relaxed with density functional theory in VASP, a plane-wave PAW code, using MS2, a meta-GGA functional, with spin. DFT starts from a learned potential's guess (PET-MAD or PET-OMat) where that lies near the starting structure, and from the starting structure too where the guess goes far. A few collinear magnetic orders are tried wherever a moment survives, and the relaxation keeps the starting symmetry unless such an order lowers it. All this is at 0 K, for perfectly ordered crystals, without zero-point energy, spin–orbit coupling, a Hubbard U or long-range dispersion forces. VASP gives the energies, forces and stresses, and our own optimiser moves the atoms and the cell, with the stress corrected for the finite cutoff. In our tests, runs on one structure settled in states up to 0.17 eV per atom apart, and volumes were up to 8% too small."}, "values": {"volume_Å3_per_atom": 15.29, "density_g_per_cm3": 8.38, "formation_energy_eV_per_atom": -0.562, "band_gap_eV": 0.0, "magnetic_order": "none"}, "structure": {"cell": {"a": 4.569, "b": 2.763, "c": 4.844}, "sites": [["Ti", "2e", 0.25, 0, 0.2021], ["Pd", "2f", 0.25, 0.5, 0.6864]], "relaxed_in": "MS2", "starting_structure": "a calculated one from the Materials Project", "before_relaxation": {"space_group": "Pmma", "cell": {"a": 4.57, "b": 2.775, "c": 4.876}, "sites": [["Ti", "2e", 0.25, 0, 0.2025], ["Pd", "2f", 0.25, 0.5, 0.6866]]}}, "notes_on_the_results": {"notes": ["Relaxed TiPd: space group Pmma, 4 atoms in the primitive cell, 15.29 Å³ per atom, 8.38 g/cm³", "Neighbours: Ti has 8 Pd (6 at 2.72 and 2 at 2.85 Å) and 4 Ti (2 at 2.76 and 2 at 3.01 Å) [anticuboctahedron]. Pd has 8 Ti (6 at 2.72 and 2 at 2.85 Å) and 4 Pd (2 at 2.76 and 2 at 2.91 Å) [anticuboctahedron].", "Formation energy: −0.562 eV per atom, from hcp Ti (space group P6_3/mmc) and fcc Pd (space group Fm-3m, ferromagnetic in MS2, unlike the real metal).", "Magnetism: no moments.", "This is the lowest state found from nine collinear starts. On the structure relaxed from parallel spins, rougher runs with fewer k-points give the states these energies in meV per Ti, by the share of Ti–Ti pairs that are opposed: no moments, 0; none at 3.01 Å and all at 3.69 Å (0.3 μB on Ti), +1.1; all at 3.01 Å and none at 3.69 Å (0.3 μB on Ti), +1.3.", "Band gap (MS2): none, so it is a metal. The density of states at the Fermi level, averaged over about 0.1 eV, is 1.08 per eV per atom."]}, "run_times": {"this_calculation": ["VASP, MS2 single point, 11 runs (light settings): from 76 s (4 atoms, 400 k-points) to 18 min (8 atoms, 192 k-points, spin-polarised) on 4 vCPUs (AMD EPYC), summing to 78 min.", "The learned potential PET-OMat, finite-difference Hessian to precondition DFT's relaxation, 5 runs: from 9 s (4 atoms) to 10 s (8 atoms) on 4 vCPUs (Intel Xeon), summing to 49 s.", "VASP, MS2 relaxation, 5 runs: from 4.4 min (4 atoms, 320 k-points, spin-polarised, 4 steps) to 14 min (8 atoms, 160 k-points, spin-polarised, 3 steps) on 16 vCPUs, summing to 42 min.", "VASP, MS2 single point with band energies (4 atoms, 672 k-points, bands at 307 k-points): 3.4 min on 16 vCPUs (AMD EPYC).", "Together these used 17 vCPU-hours."]}}